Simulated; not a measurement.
{"property": "hyperfine couplings of a paramagnetic defect, as ESR and ENDOR would see them", "host": "wurtzite GaN", "formula": "GaN", "defect": "F on a site of N next to Zn on a site of Ga", "symbol": "F_N–Zn_Ga", "charge": 0, "spin_S": "1/2", "method": "Every coupling is calculated by DFT, and not measured, in the plane-wave PAW program VASP 6.6.1 (a patched build), with the tensors as in Szász, Hornos, Marsman and Gali (Phys. Rev. B 88, 075202). Each is under its method's name: the screened hybrid HSE06; DD-PBE0, an unscreened hybrid with a share of 1/ε∞ = 0.184 of exact exchange (with ε∞ from r²SCAN in our DFT code); the meta-GGA r²SCAN; or the GGA PBEsol. With less exact exchange a trapped carrier tends to spread further. The cell has 156 sites, on r²SCAN's lattice from our DFT code, with one mean-value k-point, a cutoff of 405 eV and the PAW files F, Ga_d_GW, N and Zn_GW. The starting structure and the spin came from an earlier search over sites, shapes and spins, in r²SCAN and HSE06 in our DFT code. HSE06 relaxed it at that spin, aiming at forces under 0.05 eV/Å. Each method was then made self-consistent at that one structure and spin, from HSE06's orbitals. To show the one k-point's error, which is probably smaller in the hybrids, PBEsol was also run on a 2×2×2 Monkhorst–Pack mesh. The contact term includes VASP's perturbative term for the core's polarisation at F and N, which VASP finds with a GGA's potential in every method. It leaves out the frozen core's polarisation at Ga and Zn. The calculation is scalar-relativistic, with no spin–orbit coupling, and so has no g shift and no orbital term. It has no vibrations either. Nuclear spins, moments and abundances are from EasySpin's table, after Stone (IAEA INDC(NDS)-0658 and 0650). For Zn the quadrupole moment is from Stone's later table (INDC(NDS)-0833).", "lab_check": "For nuclei other than transition-metal guests' own, the method passed its check against 73 measured couplings of 45 centres: HSE06's median error in a coupling's size was 7%, with 65 within 30%. DD-PBE0's was 7%, r²SCAN's 10% and PBEsol's 19%. HSE06's median error in 16 measured quadrupole couplings' sizes was 8%, and 58 of 71 centres had the point group of their source's model. Signs weren't checked, and many of the measured values were read from abstracts or from others' tables. Another 8 measured centres have no finished calculation.", "known_error": "In tests in HSE06 on a few centres, the largest coupling of the atom with the most spin changed by up to 7% in a cell twice as large (5 centres, in SiC, AlN, Si₃N₄ and HfO₂), by up to 3% with a higher cutoff and finer grids (9 centres), and by under 1% when relaxed further (10). In the first two of those tests, weaker couplings changed by up to 11% and 6%. All of those were at the Γ point. For five more centres in smaller cells of InGaZnO₄, In₂O₃ and ZnO, three of them at a mean-value point, the higher cutoff and finer grids changed none by over 4%. In narrower gaps the spin reaches further, and the errors are larger: for Se⁺ in Si, in PBEsol, 512 sites on a mesh changed the nearest Si's coupling by about 20%, and a weaker one by over a factor of two. Each PAW file was tested on a few small radicals or free ions, against all-electron X2C in PySCF in the same functional, with the coupling's operator by our own code. Each isotope below has VASP's error in a for the worst test with s-like spin, and for the worst with pure p or d spin, whose a comes from polarisation alone, where there was such a test. Those errors are percentages of the all-electron HSE06 value, and a positive one lies on the side away from zero. With p or d spin, much of r²SCAN's and PBEsol's difference from HSE06 in a is this error in the core's treatment, so b and the atoms' spins compare the functionals more fairly. The field gradients weren't tested in that way. Quadrupole couplings of B, Zn, Ga, Ge and In may be somewhat off. Searching 61 defects again, with three times the random moves, found a lower state at 7 of their 183 stable charges (4%).", "definitions": "Couplings are for H = S·A·I, with the state's whole spin S, and include the sign of the isotope's magnetic moment. The isotropic part a is the contact term. The axial part b is half of the dipolar principal value of largest size, so an axial tensor has a + 2b along its axis and a − b across it. At g = 2, 28.0 MHz splits a line by 1 mT. Vzz is the electric field gradient's principal value of largest size, and η is |Vxx − Vyy|/|Vzz|. In the methods other than HSE06, b and Vzz are from the principal values whose axes lie nearest to HSE06's. An atom's spin is the net spin, in electrons, of all the space that is nearer to it than to any other atom, so a vacancy's is shared among its neighbours. The parts by angular momentum are those within its PAW sphere, which misses much of a diffuse orbital and can take in some of a neighbour's. Places are in Å from the defect's middle. They and the axes are in the Cartesian frame of the primitive cell below. A small v is a vacancy.", "notes": ["In the search this charge was never the lowest, at any Fermi level in the gap, so it would be seen only out of equilibrium, as after light or irradiation."], "structure_in_HSE06": {"in_words": "One F lies 0.63 Å from a 4-fold site of N, with 2 Ga at 1.98 to 1.99 Å and 1 Zn at 2.20 Å. One Zn lies on a 4-fold site of Ga, with 3 N at 1.96 to 1.98 Å and 1 F at 2.20 Å. Those two atoms are 2.20 Å apart.", "atoms_as_element_x_y_z_spin": ["F 0.94 -0.24 -0.52 0.13", "Zn -0.94 0.24 0.52 0.03", "N -2.40 -0.83 -0.24 0.01", "N -0.74 0.13 2.47 0.01", "Ga 0.85 -0.75 -2.43 0.01", "N -0.75 2.07 -0.23 0.00", "Ga 2.59 0.24 0.49 0.04", "Ga 0.84 -2.68 0.50 0.39"]}, "spin_on_all_atoms_by_element": {"HSE06": {"F": 0.13, "Ga": 0.5, "N": 0.34, "Zn": 0.03}, "DD-PBE0": {"F": 0.13, "Ga": 0.49, "N": 0.35, "Zn": 0.03}, "r²SCAN": {"F": 0.12, "Ga": 0.49, "N": 0.37, "Zn": 0.02}, "PBEsol": {"F": 0.12, "Ga": 0.47, "N": 0.39, "Zn": 0.03}, "PBEsol on the mesh": {"F": 0.12, "Ga": 0.47, "N": 0.39, "Zn": 0.03}}, "isotopes": {"¹⁹F": {"I": "1/2", "γ/2π_MHz/T": 40.078, "natural_abundance_percent": 100.0, "tests_on_radicals": {"with s-like spin": {"all_electron_a_in_HSE06_MHz": 999, "VASP's_error_percent": {"HSE06": -1, "r²SCAN": 7, "PBEsol": 0}}, "with pure p spin": {"all_electron_a_in_HSE06_MHz": 153, "VASP's_error_percent": {"HSE06": 32, "r²SCAN": 205, "PBEsol": 59}}, "VASP's_error_in_b_in_HSE06_percent": 1}}, "⁶⁷Zn": {"I": "5/2", "γ/2π_MHz/T": 2.669, "Q_barn": 0.122, "natural_abundance_percent": 4.1, "tests_on_radicals": {"with s-like spin": {"all_electron_a_in_HSE06_MHz": 577, "VASP's_error_percent": {"HSE06": -2, "r²SCAN": -1, "PBEsol": 0}}, "VASP's_error_in_b_in_HSE06_percent": 3}}, "⁶⁹Ga": {"I": "3/2", "γ/2π_MHz/T": 10.248, "Q_barn": 0.171, "natural_abundance_percent": 60.108, "tests_on_radicals": {"with s-like spin": {"all_electron_a_in_HSE06_MHz": 1783, "VASP's_error_percent": {"HSE06": -1, "r²SCAN": -3, "PBEsol": 0}}, "with pure p spin": {"all_electron_a_in_HSE06_MHz": -310, "VASP's_error_percent": {"HSE06": 22, "r²SCAN": 31, "PBEsol": 5}}, "VASP's_error_in_b_in_HSE06_percent": -2}}, "¹⁴N": {"I": "1", "γ/2π_MHz/T": 3.078, "Q_barn": 0.02044, "natural_abundance_percent": 99.632, "tests_on_radicals": {"with s-like spin": {"all_electron_a_in_HSE06_MHz": 127, "VASP's_error_percent": {"HSE06": 2, "r²SCAN": 13, "PBEsol": 5}}, "with pure p spin": {"all_electron_a_in_HSE06_MHz": 26.2, "VASP's_error_percent": {"HSE06": 6, "r²SCAN": 67, "PBEsol": 22}}, "VASP's_error_in_b_in_HSE06_percent": 3}}}, "about_the_shells": "No symmetry was imposed on the runs. The approximate point group has those of the crystal's operations that keep the nearby atoms within 0.07 Å (0.2 Å in a flexible network, if its bonds match), and the main spins and their couplings within 15%, in HSE06 or on a mesh if one was run. Spins and tensors are averaged over it, since the supercell and its k-point often have less symmetry than the defect. Where they split like nuclei by more than that, the group found is too low. A shell is the nuclei of one element that lie about as far from the defect's middle and whose principal values match within about 5% of the largest, by symmetry or by chance. Its values are their mean, and its place, neighbours and axis are those of one of them. Only the defect's own atoms, those with the most spin and the most strongly coupled are given, and none that lies nearly as close to the defect's image in the next cell. The values are for one frozen structure, whose spin can be gathered on fewer atoms than ESR finds. A real centre that hops or tunnels between like distortions shows their average, and one on another of the host's sites may differ.", "approximate_point_group": "C1", "shells": [{"nucleus": "¹⁹F", "count": 1, "role": "the defect's own", "place_Å": "0.94 -0.24 -0.52", "from_the_nearest_atom_with_the_most_spin_Å": 2.64, "neighbours": "2 Ga at 1.98 to 1.99 Å and 1 Zn at 2.20 Å", "spin_on_each_atom": {"HSE06": 0.129, "DD-PBE0": 0.126, "r²SCAN": 0.121, "PBEsol": 0.116, "PBEsol on the mesh": 0.116}, "spin_in_its_sphere_in_HSE06": {"s": 0.013, "p": 0.032}, "isotropic_a_MHz": {"HSE06": 1340, "DD-PBE0": 1325, "r²SCAN": 1236, "PBEsol": 1237, "PBEsol on the mesh": 1253}, "core's_part_of_a_in_HSE06_MHz": -30.7, "axial_b_MHz": {"HSE06": 89.5, "DD-PBE0": 88.1, "r²SCAN": 90.2, "PBEsol": 79.0, "PBEsol on the mesh": 77.9}, "principal_values_in_HSE06_MHz": [1519, 1253, 1248], "axis_of_b_in_HSE06": "-0.05 0.89 -0.46"}, {"nucleus": "⁶⁷Zn", "count": 1, "role": "the defect's own", "place_Å": "-0.94 0.24 0.52", "from_the_nearest_atom_with_the_most_spin_Å": 3.43, "neighbours": "3 N at 1.96 to 1.98 Å and 1 F at 2.20 Å", "spin_on_each_atom": {"HSE06": 0.026, "DD-PBE0": 0.026, "r²SCAN": 0.022, "PBEsol": 0.025, "PBEsol on the mesh": 0.025}, "spin_in_its_sphere_in_HSE06": {"s": 0.001, "p": 0.006, "d": 0.001}, "isotropic_a_MHz": {"HSE06": 2.49, "DD-PBE0": 2.91, "r²SCAN": 2.62, "PBEsol": 5.12, "PBEsol on the mesh": 5.54}, "axial_b_MHz": {"HSE06": 1.33, "DD-PBE0": 1.37, "r²SCAN": 1.24, "PBEsol": 1.4, "PBEsol on the mesh": 1.39}, "principal_values_in_HSE06_MHz": [5.16, 1.25, 1.07], "axis_of_b_in_HSE06": "0.74 -0.65 -0.19", "quadrupole_coupling_eQVzz/h_MHz": {"HSE06": 43.7, "DD-PBE0": 43.7, "r²SCAN": 43.6, "PBEsol": 43.2, "PBEsol on the mesh": 43.2}, "η_in_HSE06": 0.03}, {"nucleus": "⁶⁹Ga", "count": 1, "role": "the one with the most spin in HSE06", "place_Å": "0.84 -2.68 0.50", "neighbours": "3 N at 1.95 to 1.96 Å", "spin_on_each_atom": {"HSE06": 0.385, "DD-PBE0": 0.371, "r²SCAN": 0.377, "PBEsol": 0.317, "PBEsol on the mesh": 0.317}, "spin_in_its_sphere_in_HSE06": {"s": 0.111, "p": 0.139, "d": 0.003}, "isotropic_a_MHz": {"HSE06": 2175, "DD-PBE0": 2110, "r²SCAN": 2231, "PBEsol": 1816, "PBEsol on the mesh": 1804}, "axial_b_MHz": {"HSE06": 87.5, "DD-PBE0": 84.8, "r²SCAN": 86.6, "PBEsol": 71.9, "PBEsol on the mesh": 72.3}, "principal_values_in_HSE06_MHz": [2350, 2088, 2087], "axis_of_b_in_HSE06": "0.02 0.96 -0.29", "quadrupole_coupling_eQVzz/h_MHz": {"HSE06": 24.9, "DD-PBE0": 26.7, "r²SCAN": 24.6, "PBEsol": 33.9, "PBEsol on the mesh": 33.6}, "η_in_HSE06": 0.14}, {"nucleus": "⁶⁹Ga", "count": 1, "place_Å": "2.45 -5.40 0.44", "from_the_nearest_atom_with_the_most_spin_Å": 3.16, "neighbours": "4 N at 1.94 to 1.95 Å", "spin_on_each_atom": {"HSE06": 0.01, "DD-PBE0": 0.01, "r²SCAN": 0.01, "PBEsol": 0.011, "PBEsol on the mesh": 0.011}, "spin_in_its_sphere_in_HSE06": {"s": 0.004, "p": 0.004, "d": 0.002}, "isotropic_a_MHz": {"HSE06": 76.5, "DD-PBE0": 79.9, "r²SCAN": 87.0, "PBEsol": 89.3, "PBEsol on the mesh": 90.3}, "axial_b_MHz": {"HSE06": 3.22, "DD-PBE0": 3.22, "r²SCAN": 3.33, "PBEsol": 2.95, "PBEsol on the mesh": 2.93}, "principal_values_in_HSE06_MHz": [83.0, 73.6, 73.1], "axis_of_b_in_HSE06": "0.31 0.82 -0.47", "quadrupole_coupling_eQVzz/h_MHz": {"HSE06": -2.92, "DD-PBE0": -2.96, "r²SCAN": -3.01, "PBEsol": -3.19, "PBEsol on the mesh": -3.21}, "η_in_HSE06": 0.63}, {"nucleus": "⁶⁹Ga", "count": 1, "place_Å": "-0.76 -5.39 0.44", "from_the_nearest_atom_with_the_most_spin_Å": 3.15, "neighbours": "4 N at 1.94 to 1.95 Å", "spin_on_each_atom": {"HSE06": 0.009, "DD-PBE0": 0.01, "r²SCAN": 0.01, "PBEsol": 0.01, "PBEsol on the mesh": 0.01}, "spin_in_its_sphere_in_HSE06": {"s": 0.004, "p": 0.004, "d": 0.002}, "isotropic_a_MHz": {"HSE06": 70.5, "DD-PBE0": 73.6, "r²SCAN": 80.7, "PBEsol": 81.9, "PBEsol on the mesh": 87.2}, "axial_b_MHz": {"HSE06": 3.05, "DD-PBE0": 3.06, "r²SCAN": 3.17, "PBEsol": 2.82, "PBEsol on the mesh": 2.75}, "principal_values_in_HSE06_MHz": [76.6, 67.7, 67.2], "axis_of_b_in_HSE06": "-0.35 0.82 -0.45", "quadrupole_coupling_eQVzz/h_MHz": {"HSE06": 2.41, "DD-PBE0": 2.35, "r²SCAN": 2.36, "PBEsol": 2.08, "PBEsol on the mesh": 2.01}, "η_in_HSE06": 0.49}, {"nucleus": "¹⁴N", "count": 1, "place_Å": "0.85 -2.66 2.45", "from_the_nearest_atom_with_the_most_spin_Å": 1.95, "neighbours": "4 Ga at 1.93 to 1.95 Å", "spin_on_each_atom": {"HSE06": 0.076, "DD-PBE0": 0.076, "r²SCAN": 0.077, "PBEsol": 0.07, "PBEsol on the mesh": 0.07}, "spin_in_its_sphere_in_HSE06": {"s": 0.012, "p": 0.044}, "isotropic_a_MHz": {"HSE06": 35.5, "DD-PBE0": 35.1, "r²SCAN": 37.5, "PBEsol": 32.2, "PBEsol on the mesh": 31.8}, "core's_part_of_a_in_HSE06_MHz": -2.73, "axial_b_MHz": {"HSE06": 3.35, "DD-PBE0": 3.33, "r²SCAN": 3.43, "PBEsol": 2.91, "PBEsol on the mesh": 2.98}, "principal_values_in_HSE06_MHz": [42.2, 32.3, 32.0], "axis_of_b_in_HSE06": "-0.01 -0.48 0.88", "quadrupole_coupling_eQVzz/h_MHz": {"HSE06": 0.09, "DD-PBE0": 0.11, "r²SCAN": 0.14, "PBEsol": 0.21, "PBEsol on the mesh": 0.2}}, {"nucleus": "¹⁴N", "count": 1, "place_Å": "2.45 -3.57 -0.20", "from_the_nearest_atom_with_the_most_spin_Å": 1.96, "neighbours": "4 Ga at 1.94 to 1.96 Å", "spin_on_each_atom": {"HSE06": 0.065, "DD-PBE0": 0.065, "r²SCAN": 0.066, "PBEsol": 0.062, "PBEsol on the mesh": 0.06}, "spin_in_its_sphere_in_HSE06": {"s": 0.01, "p": 0.037}, "isotropic_a_MHz": {"HSE06": 29.4, "DD-PBE0": 29.2, "r²SCAN": 31.4, "PBEsol": 27.6, "PBEsol on the mesh": 27.1}, "core's_part_of_a_in_HSE06_MHz": -2.29, "axial_b_MHz": {"HSE06": 2.84, "DD-PBE0": 2.85, "r²SCAN": 2.94, "PBEsol": 2.62, "PBEsol on the mesh": 2.53}, "principal_values_in_HSE06_MHz": [35.0, 26.6, 26.5], "axis_of_b_in_HSE06": "-0.55 0.82 0.16", "quadrupole_coupling_eQVzz/h_MHz": {"HSE06": -0.08, "DD-PBE0": -0.09, "r²SCAN": -0.1, "PBEsol": -0.14, "PBEsol on the mesh": -0.14}}, {"nucleus": "¹⁴N", "count": 1, "place_Å": "-0.76 -3.56 -0.20", "from_the_nearest_atom_with_the_most_spin_Å": 1.96, "neighbours": "4 Ga at 1.94 to 1.96 Å", "spin_on_each_atom": {"HSE06": 0.059, "DD-PBE0": 0.059, "r²SCAN": 0.06, "PBEsol": 0.056, "PBEsol on the mesh": 0.056}, "spin_in_its_sphere_in_HSE06": {"s": 0.009, "p": 0.033}, "isotropic_a_MHz": {"HSE06": 26.1, "DD-PBE0": 25.9, "r²SCAN": 28.0, "PBEsol": 24.4, "PBEsol on the mesh": 24.6}, "core's_part_of_a_in_HSE06_MHz": -2.09, "axial_b_MHz": {"HSE06": 2.6, "DD-PBE0": 2.6, "r²SCAN": 2.68, "PBEsol": 2.37, "PBEsol on the mesh": 2.33}, "principal_values_in_HSE06_MHz": [31.3, 23.5, 23.5], "axis_of_b_in_HSE06": "0.56 0.82 0.14", "quadrupole_coupling_eQVzz/h_MHz": {"HSE06": -0.19, "DD-PBE0": -0.2, "r²SCAN": -0.2, "PBEsol": -0.23, "PBEsol on the mesh": -0.23}, "η_in_HSE06": 0.24}], "agreement_between_methods": {"about": "Each is against HSE06. The overlap is 1 − Σ|s − s′|/Σ(|s| + |s′|) over all atoms, and is 1 where their spins are the same. The counts and the mean are over the shells above that have a principal value of 5 MHz or more in HSE06, and the mean is of the changes' sizes, in the principal value whose axis lies nearest to that of HSE06's largest.", "DD-PBE0": {"overlap_of_the_atoms'_spins": 0.98, "shells_with_the_same_sign_of_a": "8 of 8", "same_strongest_shell": true, "mean_change_in_the_largest_principal_value_percent": 3}, "r²SCAN": {"overlap_of_the_atoms'_spins": 0.97, "shells_with_the_same_sign_of_a": "8 of 8", "same_strongest_shell": true, "mean_change_in_the_largest_principal_value_percent": 7}, "PBEsol": {"overlap_of_the_atoms'_spins": 0.91, "shells_with_the_same_sign_of_a": "8 of 8", "same_strongest_shell": true, "mean_change_in_the_largest_principal_value_percent": 16}}, "host_crystal": {"space_group": "P6_3mc", "primitive_cell_Å": ["3.1839 0.0000 0.0000", "-1.5920 2.7574 0.0000", "0.0000 0.0000 5.1846"], "supercell_matrix": [[3, -1, 1], [-2, -3, 2], [1, -2, -2]], "nearest_image_Å": 12.6}, "run_times": ["a rough start in PBEsol or PBEsol+U, an HSE06 relaxation, and the couplings in HSE06 and then in the three other methods, and in PBEsol on a mesh, in VASP (156 atoms): 10,665 s on 32 vCPUs (Intel Xeon)."]}